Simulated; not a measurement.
{"formula": "Na2MoS4", "space_group": "P2_1/m", "property": "spin–orbit splittings at the band edges", "method": {"name": "r²SCAN with spin–orbit coupling", "program": "dft", "known_error": "In our tests on 11 semiconductors with no atom heavier than tellurium, r²SCAN's split-off energies were typically 5% under the measured ones (in Carrier and Wei, arXiv:cond-mat/0403409), while its gaps are usually too narrow, and its spin splittings have had only one test against measurement (Sakano et al., arXiv:1205.3005)."}, "notes": ["The bands, and so the gap, were made self-consistent with spin–orbit coupling, with no atom moved.", "The crystal has an inversion, which with time reversal keeps every level twofold, so no band's spins are split.", "Coordinates of k are in the reciprocal axes of the conventional cell.", "The remaining notes are on the crystal's structure and ground state.", "The gap in r²SCAN+rVV10 is typically 20 to 30% too narrow, by our tests."], "structure": {"cell": {"a": 6.518, "b": 6.845, "c": 7.789, "beta": 107.31}, "sites": [["Na", "2e", 0.2192, 0.25, 0.0495], ["Na", "2e", 0.2531, 0.25, 0.5646], ["Mo", "2e", 0.7747, 0.25, 0.1972], ["S", "2e", 0.5703, 0.25, 0.3749], ["S", "2e", 0.5916, 0.25, 0.9138], ["S", "4f", 0.0078, 0.4972, 0.745]], "relaxed_in": "r²SCAN+rVV10", "starting_structure": "a calculated one from the Alexandria database"}, "values": {"r²SCAN_gap_without_the_coupling_eV": 1.41, "r²SCAN_gap_with_the_coupling_eV": 1.41, "valence_top_at": "near k = (0.41, 0, 0.31)", "conduction_bottom_at": "Γ", "valence_spin_splitting_meV": 0, "valence_spin_splitting_coefficient_α_eV_Å": 0, "conduction_spin_splitting_meV": 0, "conduction_spin_splitting_coefficient_α_eV_Å": 0}, "ground_state": {"method": "r²SCAN+rVV10", "program": "dft", "energy_above_hull_meV_per_atom": 61, "magnetic_order": "none"}, "notes_on_the_results": {"notes": ["Without the coupling, neither edge is a threefold level that lies clear of the other bands, so no split-off energy is given."]}, "run_times": {"this_property": ["r²SCAN single point, 2 runs (14 atoms): 5 s (30 k-points) and 11 s (120 k-points) on 4 vCPUs (AMD EPYC).", "r²SCAN single point with band energies (14 atoms, 30 k-points, bands at 76 k-points): 9 s on 16 vCPUs (Intel Xeon).", "r²SCAN single point with band energies, 2 runs (14 atoms, 30 k-points): 6 s (bands at 10 k-points) and 8 s (bands at 15 k-points) on 4 vCPUs (AMD EPYC).", "r²SCAN+SOC single point with band energies (14 atoms, 30 k-points, with a search for the band edges over many further k-points): 7 s on 16 vCPUs (AMD EPYC).", "Together these used 6.3 vCPU-minutes."]}}